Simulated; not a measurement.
{"formula": "PdO2", "space_group": "Cmce", "property": "band gap under pressure", "method": {"name": "r²SCAN+rVV10, from cells of slightly less and more volume with the shape and atoms relaxed, at 0 K", "program": "dft", "known_error": "In our tests of r²SCAN on nine mostly stiff crystals without moments, the gap's dE/d ln V was on average 1.0 eV from the measured one and its dE/dP 7 meV per GPa, though a soft crystal's error per GPa can be many times that."}, "notes": ["Its molecules, chains or layers are only weakly bound to one another, so the modulus, and any slope per GPa, is rough.", "The remaining notes are on the crystal's structure and ground state.", "In our tests on compounds of Rh, Ir, Pd, Pt or Au with oxygen or a halogen, the gap in r²SCAN+rVV10 was typically 30 to 50% narrower than HSE06's, which may itself be too wide."], "caution": "Some of these results are doubtful; see the notes after them.", "structure": {"cell": {"a": 3.06, "b": 5.251, "c": 8.598}, "sites": [["Pd", "4a", 0, 0, 0], ["O", "8f", 0, 0.1655, 0.3871]], "relaxed_in": "r²SCAN+rVV10", "starting_structure": "a calculated one from the Alexandria database"}, "values": {"gap_slope_with_pressure_meV_per_GPa": -19.3, "gap_slope_with_log_volume_eV": 0.93, "least_direct_gap_slope_with_log_volume_eV": 2.14, "hydrostatic_bulk_modulus_GPa": 48.2}, "ground_state": {"method": "r²SCAN+rVV10", "program": "dft", "energy_above_hull_meV_per_atom": 40, "band_gap_eV": 1.24, "magnetic_order": "none"}, "notes_on_the_results": {"notes": ["With 2% less and more volume (steps of 0.02 in ln V), and the shape and atoms relaxed, the pressure changes by +1.08 and −0.85 GPa, which is a bulk modulus of 48.2 GPa. Each 1% of volume changes a by 0.00%, b by 0.09% and c by 0.91%.", "The r²SCAN+rVV10 gap changes by −17 meV when squeezed and by +20 meV when stretched, so dE/d ln V is 0.93 eV and dE/dP is −19.3 meV per GPa.", "The least direct gap changes by −43 meV when squeezed and by +42 meV when stretched, so its dE/d ln V is 2.14 eV and its dE/dP is −44.3 meV per GPa.", "In this method a strain lowers the structure's energy, so it is mechanically unstable, and these results are for it with its symmetry kept.", "A slope of under 1 eV in the volume is within the method's error, so even its sign is unsure.", "The remaining notes are on the crystal's structure and ground state.", "The crystal's relaxation moved far from the starting structure.", "The crystal's relaxation began in space group C2/c with 6 atoms in the primitive cell, and ended within 0.03 Å of the higher symmetry of space group Cmce.", "The crystal lies 40 meV per atom above another structure of this formula, one built by analogy with a form of PtO₂, in space group Pnnm."]}, "run_times": {"this_property": ["r²SCAN+rVV10 relaxation in a fixed cell, 6 runs (6 atoms, 576 k-points): from 4 s (2 steps) to 14 s (3 steps) on 16 vCPUs (Intel Xeon), summing to 48 s.", "r²SCAN+rVV10 single point with band energies, 3 runs (6 atoms, 144 k-points, bands at 83 k-points): 8 to 9 s each on 4 vCPUs (Intel Xeon), summing to 26 s.", "Together these used 15 vCPU-minutes."]}}